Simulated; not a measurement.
{"formula": "NaPbCrF6", "space_group": "P-31c", "property": "refractive index and optical absorption", "method": {"name": "r²SCAN+U by independent particles, moved to HSE06's gap, without excitons, local fields, phonons or spin–orbit coupling", "program": "dft", "known_error": "We have no test on magnets, and in our tests on 54 other crystals with direct gaps over 1.2 eV, it missed the refractive index measured below the gap by 3% on average."}, "notes": ["In a magnet one shift for all transitions is crude, and those within an ion's own shell, which colour many such crystals, are missing. If p, d or f levels of Pb form a band edge, spin–orbit coupling mixes them, which can brighten a weak or forbidden transition, though not one that parity forbids.", "Spin–orbit coupling, which is left out, narrows the band gap by an estimated 0.18 eV, and may move the onsets by as much.", "The onsets share the error of HSE06's gap. In our tests on 44 magnetic insulators of 3d metals, HSE06 missed the measured gap, mostly an edge of absorption, by 0.7 eV on average, and was usually too wide.", "The remaining notes are on the crystal's structure and ground state.", "In our tests on five chlorides and bromides, the gap in r²SCAN with a U was up to 1.5 eV too narrow. We have tested no fluoride, whose gap may be several eV too narrow.", "With spin–orbit coupling a gap in r²SCAN+U is usually too narrow, so it needn't be nearer the real one than the gap without.", "r²SCAN+U can choose the wrong magnetic order, or give one to a crystal that really has none."], "caution": "The crystal's structure or ground state is in some doubt; see the notes after the results.", "values": {"refractive_index_at_long_wavelengths": 1.57, "electronic_permittivity": 2.47, "refractive_index_at_589_nm": 1.59, "birefringence_at_long_wavelengths": 0.0, "birefringence_at_589_nm": 0.001, "abbe_number": 48, "onset_of_direct_absorption_at_1_per_μm_eV": 5.35, "onset_above_band_gap_eV": 0.17, "onset_of_direct_absorption_at_10_per_μm_eV": 6.89, "direct_absorption_at_589_nm_per_μm": 0, "efficiency_of_an_ideal_solar_cell_0.5_μm_thick_by_direct_absorption_percent": 0.0}, "structure": {"cell": {"a": 5.546, "c": 10.08}, "sites": [["Na", "2c", "1/3", "2/3", 0.25], ["Pb", "2b", 0, 0, 0], ["Cr", "2d", "2/3", "1/3", 0.25], ["F", "12i", 0.0457, 0.3842, 0.6422]], "relaxed_in": "r²SCAN+U (U = 1 eV on Cr)", "starting_structure": "a calculated one from the Alexandria database"}, "ground_state": {"method": "r²SCAN+U", "program": "dft", "energy_above_hull_meV_per_atom": 13, "magnetic_order": "ferromagnetic", "kind_of_order_is_decided_in_this_method": false}, "notes_on_the_results": {"notes": ["Every transition is moved up by 1.53 eV, which makes the least direct gap 5.31 eV, as in HSE06. The band gap in HSE06 is 5.18 eV, and without phonons nothing is absorbed between the two.", "The transition across r²SCAN+U's least direct gap, at M, is forbidden or nearly so: its Kane energy 2|p|²/m is under 0.01 eV. The first transition at that point whose mean Kane energy is 1 eV or more lies 2.03 eV higher.", "The polarisations' onsets lie close together: their spread, from where one reaches 1 per μm to where all do, is 0.05 eV.", "Up to 12 eV, the mean ε₂, smoothed by 0.1 eV, has peaks of 0.28 at 5.7 eV, 1.4 at 7.1 eV, 2.1 at 7.8 eV and 4.6 at 9.6 eV.", "The remaining notes are on the crystal's structure and ground state.", "The magnetic order is undecided, since the lowest states are too close to rank with confidence.", "The gap depends on the order: in r²SCAN+U and on the same k-points, another state, with opposed spins and no net moment, has a gap that is 0.29 eV wider."]}, "run_times": {"this_property": ["HSE06 single point with band energies (18 atoms, 32 k-points, bands at 2 k-points, spin-polarised): 70 s on 16 vCPUs (Intel Xeon).", "r²SCAN+U single point with independent-particle optics (18 atoms, 196 k-points, 149 bands, k·p interpolation between the k-points, spin-polarised): 67 s on 16 vCPUs (Intel Xeon).", "r²SCAN+U single point with independent-particle optics (18 atoms, 196 k-points, 1 k-point for the optics, 43 empty bands, spin-polarised): 28 s on 16 vCPUs (Intel Xeon).", "Together these used 44 vCPU-minutes."]}}